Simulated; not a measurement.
{"formula": "CuNi2(PO4)2", "space_group": "P2_1/c", "property": "lattice thermal conductivity", "of": {"temperature_K": 300}, "method": {"name": "the phonons' Boltzmann equation with three-phonon, four-phonon and isotope scattering but none by spins, and wave-like tunnelling between branches, on forces from r²SCAN+U", "program": "The DFT code, phono3py 4.13 and FourPhonon 1.3, with our own scripts for the force constants", "known_error": "In our test of r²SCAN near 300 K on 44 crystals that are bonded in three dimensions, it lay typically 13% above single crystals' measured values and 50% above polycrystals', and one in ten was off by a factor of 2. None of those was a metal or a magnet, or held hydrogen."}, "notes": ["Those differ slightly, which adds to the error of any difference between the runs, and can by itself fail a check.", "The crystal is taken as perfectly ordered, and any mixing of its elements on one kind of site, as in a solid solution, would usually lower the conductivity, and greatly if their masses differ widely.", "The conductivity is a mean over directions, for the perfect lattice as it is at 0 K, whether or not that survives to this temperature.", "The force constants were fitted to the forces in 70 randomly displaced supercells, with Born charges found by perturbation theory with PBEsol+U, on the crystal as relaxed in that, with a U of 7 eV on Cu and 6.2 eV on Ni.", "The forces are those of the ferrimagnetic state that was calculated, at 0 K. Heat that the spins carry is left out, and so is their scattering of phonons. That scattering would lower the lattice's part, above all where the spins are disordered. In our test at 300 K, MnF₂, MnO and MnTe, and NiO and Fe₂O₃ with a U, came out at 0.7 to 1.4 times their measured conductivities, but Cr₂O₃ at 3.4 times.", "The strongest bonds set the cubic forces' share, which says little of a loosely held atom.", "The carriers' medians are weighted by the heat that each mode carries, and that of the free path needn't be the product of the other two. These medians follow whichever modes still carry the heat, so more scattering can raise them.", "Branches are counted from the lowest at each wavevector.", "The phonons' mesh has 225 wavevectors, and a listed mode's share of the heat is that of all its equivalent wavevectors together. The modes nearest Γ also stand for the longer waves that the mesh misses, so their shares, and those of the lowest frequencies, depend on the mesh.", "Tunnelling between branches is in the conductivity, and is left out of the shares of the heat and of the medians.", "The grains' walls are taken to scatter every phonon. The values by axis within one grain have the bulk crystal's tunnelling.", "The heat capacity and the diffusivity too are the vibrations' alone.", "Wavevectors q are in the reciprocal axes of the conventional cell.", "The remaining notes are on the crystal's structure and ground state.", "r²SCAN+U can choose the wrong magnetic order, or give one to a crystal that really has none."], "caution": "The crystal's structure or ground state is in some doubt; see the notes after the results.", "values": {"conductivity_W_per_m_K": 9.6, "conductivity_by_axis_W_per_m_K": {"a": 9.6, "b": 9.2, "c": 9.5}, "principal_conductivities_W_per_m_K": [9.2, 9.3, 10], "isotopically_pure_conductivity_W_per_m_K": 9.8, "conductivity_in_100_nm_grains_W_per_m_K": 5.8, "conductivity_by_axis_within_one_100_nm_grain_W_per_m_K": {"a": 5.9, "b": 5.3, "c": 5.6}, "frequency_below_which_heat_is_carried_in_100_nm_grains_cm-1": {"50%": 87, "90%": 195}, "percent_of_heat_by_the_lowest_three_branches_in_100_nm_grains": 54, "lattice_thermal_diffusivity_mm2_per_s": 3.8, "isochoric_heat_capacity_MJ_per_m3_K": 2.54, "heat_carriers": {"median_free_path_nm": 58, "median_speed_km_per_s": 3.2, "median_lifetime_ps": 16, "percent_of_heat_capacity_that_carries_half_the_heat": 0.88}, "frequency_below_which_heat_is_carried_cm-1": {"50%": 70, "90%": 162}, "percent_of_heat_by_frequency_cm-1": {"0 to 25": 3, "25 to 50": 29, "50 to 75": 28, "75 to 100": 12, "100 to 125": 11, "125 to 150": 6, "150 to 175": 4, "175 to 200": 3, "200 to 225": 2, "over 225": 4}, "percent_of_heat_by_branch": {"1": 28, "2": 22, "3": 19, "4": 5, "5": 7, "6": 2, "7 to 78": 16}, "modes_that_carry_the_most_heat": [{"branch": 1, "at": "q = (0, 1/5, 0)", "equivalent_wavevectors": 2, "frequency_cm-1": 23, "speed_km_per_s": 3.2, "lifetime_ps": 160, "percent_of_heat": 3.4}, {"branch": 3, "at": "q = (1/9, 0, −1/5)", "equivalent_wavevectors": 2, "frequency_cm-1": 53, "speed_km_per_s": 5.5, "lifetime_ps": 38, "percent_of_heat": 3.1}, {"branch": 3, "at": "q = (1/9, 1/5, −1/5)", "equivalent_wavevectors": 4, "frequency_cm-1": 71, "speed_km_per_s": 5.8, "lifetime_ps": 19, "percent_of_heat": 2.7}, {"branch": 3, "at": "q = (0, 1/5, 0)", "equivalent_wavevectors": 2, "frequency_cm-1": 45, "speed_km_per_s": 6.2, "lifetime_ps": 31, "percent_of_heat": 2.4}, {"branch": 1, "at": "q = (0, 0, 1/5)", "equivalent_wavevectors": 2, "frequency_cm-1": 32, "speed_km_per_s": 3.1, "lifetime_ps": 86, "percent_of_heat": 2.4}, {"branch": 1, "at": "q = (1/9, 1/5, 0)", "equivalent_wavevectors": 4, "frequency_cm-1": 42, "speed_km_per_s": 3.2, "lifetime_ps": 48, "percent_of_heat": 2.2}, {"branch": 2, "at": "q = (0, 0, 1/5)", "equivalent_wavevectors": 2, "frequency_cm-1": 34, "speed_km_per_s": 3.2, "lifetime_ps": 76, "percent_of_heat": 2.2}, {"branch": 1, "at": "q = (1/9, 1/5, −1/5)", "equivalent_wavevectors": 4, "frequency_cm-1": 39, "speed_km_per_s": 3.2, "lifetime_ps": 48, "percent_of_heat": 2.1}], "heat_capacity_weighted_anharmonic_linewidth_percent_of_frequency": 1.4, "cubic_forces_at_classical_thermal_displacements_percent_of_harmonic": 13, "four_phonon_percent_of_heat_carrying_phonons_scattering": 5, "tunnelling_percent_of_conductivity": 3}, "structure": {"cell": {"a": 4.67, "b": 9.453, "c": 7.89, "beta": 125.63}, "sites": [["Cu", "2a", 0, 0, 0], ["Ni", "4e", 0.1763, 0.1247, 0.649], ["P", "4e", 0.3414, 0.6776, 0.3503], ["O", "4e", 0.0826, 0.584, 0.1598], ["O", "4e", 0.2195, 0.6699, 0.8258], ["O", "4e", 0.2963, 0.1748, 0.1163], ["O", "4e", 0.3874, 0.6121, 0.5458]], "relaxed_in": "r²SCAN+U (U = 2.4 eV on Ni)", "starting_structure": "a calculated one from the Materials Project"}, "ground_state": {"method": "r²SCAN+U", "program": "dft", "energy_above_hull_meV_per_atom": 0, "magnetic_order": "ferrimagnetic"}, "notes_on_the_results": {"notes": ["The direction of the lowest principal value lies along b.", "The conductivity would be 5% higher without four-phonon scattering, and unchanged in the relaxation-time approximation.", "Our own correction for the longest sound waves, which phono3py's mesh samples poorly, gives 16% of the conductivity.", "Tunnelling isn't calculated again for the mean values without four-phonon scattering, with one isotope of each element and in grains, but is held at 0.31 W/(m K).", "By the fitted force constants, the lowest optical mode at Γ is 90 cm⁻¹, with 50% of its kinetic energy on Cu, 30% on Ni and 14% on O; and the lowest mode of the waves that double the cell, at q = (0, 1/2, 0), is 56 cm⁻¹, with 33% of its kinetic energy on Ni, 31% on O, 22% on Cu and 15% on P.", "A separate calculation of its harmonic spectrum, by frozen waves, found no imaginary mode at its own wavevectors.", "The remaining notes are on the crystal's structure and ground state.", "The crystal has moments on Cu, which has no U, and in our tests on such compounds the gap in r²SCAN+U was typically a third of HSE06's."]}, "run_times": {"this_property": ["Drawing of randomly displaced supercells: 3 s on 4 vCPUs (AMD EPYC).", "r²SCAN+U single point, 70 runs (spin-polarised): from 36 s (78 atoms, 2×2×2 k-mesh) to 4.9 min (130 atoms, 12 k-points) on 16 vCPUs (AMD EPYC), summing to 1.9 h.", "r²SCAN+U single point, 4 runs (spin-polarised): from 3.3 min (78 atoms, 8 k-points) to 23 min (130 atoms, 12 k-points) on 16 vCPUs (AMD EPYC), summing to 43 min.", "PBEsol+U single point, 2 runs (26 atoms, 36 k-points, spin-polarised): 22 to 38 s each on 4 vCPUs (AMD EPYC).", "PBEsol+U single point (26 atoms, 128 k-points, spin-polarised): 22 s on 16 vCPUs (AMD EPYC).", "PBEsol+U search for the lowest filling of the orbitals (26 atoms, 12 k-points, spin-polarised, light settings): 52 s on 4 vCPUs (AMD EPYC).", "PBEsol+U relaxation (26 atoms, 36 k-points, spin-polarised, 5 steps): 14 s on 16 vCPUs (AMD EPYC).", "PBEsol+U single point with band energies, 3 runs (26 atoms, 128 k-points, spin-polarised): from 24 s (bands at 44 k-points) to 43 s (bands at 102 k-points) on 16 vCPUs (AMD EPYC), summing to 1.7 min.", "PBEsol+U DFPT permittivity and Born charges with their ground state (26 atoms, 48 k-points, 192-point k-mesh for the field's response in a reduced basis, spin-polarised): 6.4 min on 16 vCPUs (AMD EPYC).", "phono3py and FourPhonon, phonon Boltzmann transport with three-phonon scattering and randomly sampled four-phonon processes, after a fit of force constants to given forces (26 atoms, 225 three-phonon q-points): 9.1 min on 16 vCPUs (AMD EPYC).", "Together these used 46 vCPU-hours."]}}